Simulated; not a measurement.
{"formula": "FeInAlF6", "space_group": "C2", "property": "lattice thermal conductivity", "of": {"temperature_K": 300}, "method": {"name": "harmonic phonons by finite displacements in r²SCAN+U", "program": "Our DFT code for the forces and phonopy 4.13 for the interpolation, with our own scripts for the force constants and sums", "known_error": "In our tests of r²SCAN, 11 of 136 crystals with a measured structure had an imaginary mode, and in 7 crystals whose lowest mode was at 20i to 73i cm⁻¹, VASP's lay within 9 cm⁻¹ of it."}, "notes": ["Wavevectors q are in the reciprocal axes of the conventional cell. After ≡ comes the shortest equivalent one.", "The remaining notes are on the crystal's structure and ground state.", "The crystal's structure is within 0.1 Å of space group P312.", "In our tests on five chlorides and bromides, the gap in r²SCAN with a U was up to 1.5 eV too narrow. We have tested no fluoride, whose gap may be several eV too narrow.", "r²SCAN+U can choose the wrong magnetic order, or give one to a crystal that really has none.", "With a U, an order of the d orbitals can distort a crystal far more than it really does."], "caution": "Some of these results are doubtful; see the notes after them.", "values": {"conductivity_W_per_m_K": null}, "structure": {"cell": {"a": 5.262, "b": 9.136, "c": 5.896, "beta": 90.12}, "sites": [["Fe", "2a", 0, 0, 0], ["In", "2b", 0, 0.6645, 0.5], ["Al", "2a", 0, 0.3332, 0], ["F", "4c", 0.1213, 0.1843, 0.8263], ["F", "4c", 0.1562, 0.4676, 0.8233], ["F", "4c", 0.212, 0.8442, 0.8296]], "relaxed_in": "r²SCAN+U (U = 2.5 eV on Fe)", "starting_structure": "a calculated one from the Alexandria database"}, "ground_state": {"method": "r²SCAN+U", "program": "our DFT code", "energy_above_hull_meV_per_atom": 55, "magnetic_order": "ferromagnetic", "kind_of_order_is_decided_in_this_method": false}, "notes_on_the_results": {"notes": ["No conductivity was calculated, since the Boltzmann equation needs every phonon to be real.", "There are imaginary modes at 1 of the 6 wavevectors that were calculated. The lowest calculated mode is 41i cm⁻¹ at the zone-boundary point q = (1, 0, 0) ≡ (0, 1, 0). It has 46% of its kinetic energy on F and 45% on In. F moves furthest. So the crystal would distort at 0 K, unless zero-point motion prevents it. Heat can make such a structure stable, which harmonic phonons can't show.", "Its d or f orbitals are ordered, and how its modes split depends on which of their states the search found.", "The remaining notes are on the crystal's structure and ground state.", "The crystal's relaxation began in space group P312 with 9 atoms in the primitive cell, and didn't keep that symmetry.", "The magnetic order is undecided, since the lowest states are too close to rank with confidence.", "The gap depends on the order: in r²SCAN+U and on the same k-points, another state, with opposed spins and no net moment, has a gap that is 0.06 eV wider."]}, "run_times": {"this_property": ["Our DFT code, r²SCAN+U single point, 31 runs (9 atoms, 128 k-points, spin-polarised): 46 to 63 s each on 4 vCPUs (AMD EPYC), summing to 29 min.", "Our DFT code, r²SCAN+U single point, 97 runs (18 atoms, 64 k-points, spin-polarised): 23 to 61 s each on 16 vCPUs, summing to 58 min.", "Our DFT code, PBEsol+U single point, 4 runs (9 atoms, spin-polarised): from 6 s (36 k-points, light settings) to 16 s (60 k-points) on 4 vCPUs (AMD EPYC), summing to 44 s.", "Our DFT code, PBEsol+U search for the lowest filling of the orbitals, 2 runs (9 atoms, 3×3×3 k-mesh, spin-polarised, light settings): 8 to 18 s each on 4 vCPUs (AMD EPYC).", "Our DFT code, PBEsol+U relaxation (9 atoms, 60 k-points, spin-polarised, 7 steps): 33 s on 4 vCPUs (AMD EPYC).", "Our DFT code, PBEsol+U relaxation (9 atoms, 300 k-points, spin-polarised, 2 steps): 14 s on 16 vCPUs (AMD EPYC).", "Our DFT code, PBEsol+U single point with band energies (9 atoms, 300 k-points, bands at 116 k-points, spin-polarised): 16 s on 16 vCPUs (AMD EPYC).", "Our DFT code, PBEsol+U single point with band energies (9 atoms, 300 k-points, bands at 30 k-points, spin-polarised): 40 s on 4 vCPUs (AMD EPYC).", "Our DFT code, PBEsol+U DFPT permittivity and Born charges with their ground state (9 atoms, 60 k-points, 144-point k-mesh for the field's response in a reduced basis, 288-point k-mesh for the sum of the electric susceptibility, spin-polarised): 70 s on 16 vCPUs (AMD EPYC).", "phonopy, phonon spectrum and thermal properties from given force constants (9 atoms): 5 s on 4 vCPUs (AMD EPYC).", "phonopy, phonon density of states from given force constants (9 atoms): 3 s on 4 vCPUs (AMD EPYC).", "Together these used 18 vCPU-hours."]}}